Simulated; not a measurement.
{"formula": "Pa2O3Br4", "space_group": "C2/m", "property": "spin–orbit splittings at the band edges", "method": {"name": "r²SCAN with spin–orbit coupling", "program": "dft", "known_error": "In our tests on 11 semiconductors with no atom heavier than tellurium, r²SCAN's split-off energies were typically 5% under the measured ones (in Carrier and Wei, arXiv:cond-mat/0403409), while its gaps are usually too narrow, and its spin splittings have had only one test against measurement (Sakano et al., arXiv:1205.3005)."}, "notes": ["The bands, and so the gap, were made self-consistent with spin–orbit coupling, with no atom moved.", "The crystal has an inversion, which with time reversal keeps every level twofold, so no band's spins are split.", "Coordinates of k are in the reciprocal axes of the conventional cell.", "The remaining notes are on the crystal's structure and ground state.", "Few compounds of Pa have been made, so a missing competing phase is likelier than usual.", "Where empty 5f levels set the gap, that in r²SCAN+rVV10 can be far narrower than a hybrid functional's, and we haven't tested it against measurement.", "With spin–orbit coupling a gap in r²SCAN+rVV10 is usually too narrow, so it needn't be nearer the real one than the gap without."], "values": {"r²SCAN_gap_without_the_coupling_eV": 2.09, "r²SCAN_gap_with_the_coupling_eV": 1.86, "valence_top_at": "near k = (0.02, 0.15, 0)", "conduction_bottom_at": "Γ", "valence_spin_splitting_meV": 0, "valence_spin_splitting_coefficient_α_eV_Å": 0, "conduction_spin_splitting_meV": 0, "conduction_spin_splitting_coefficient_α_eV_Å": 0}, "structure": {"cell": {"a": 13.964, "b": 4.014, "c": 7.705, "beta": 108.08}, "sites": [["Pa", "4i", 0.0826, 0, 0.8147], ["O", "2a", 0, 0, 0], ["O", "4i", 0.4381, 0, 0.2502], ["Br", "4i", 0.1166, 0, 0.4545], ["Br", "4i", 0.3023, 0, 0.8607]], "relaxed_in": "r²SCAN+rVV10", "starting_structure": "a calculated one from the Alexandria database"}, "ground_state": {"method": "r²SCAN+rVV10", "program": "dft", "energy_above_hull_meV_per_atom": 35, "magnetic_order": "none"}, "notes_on_the_results": {"notes": ["Without the coupling, neither edge is a threefold level that lies clear of the other bands, so no split-off energy is given.", "The remaining notes are on the crystal's structure and ground state.", "The crystal's relaxation began in space group P-1 with 9 atoms in the primitive cell, and ended within 0.03 Å of the higher symmetry of space group C2/m."]}, "run_times": {"this_property": ["r²SCAN single point (9 atoms, 48 k-points): 14 s on 4 vCPUs (Intel Xeon).", "r²SCAN single point (9 atoms, 200 k-points): 11 s on 16 vCPUs (Intel Xeon).", "r²SCAN single point with band energies (9 atoms, 48 k-points, bands at 186 k-points): 10 s on 16 vCPUs (Intel Xeon).", "r²SCAN single point with band energies, 2 runs (9 atoms, 48 k-points): 14 s (bands at 15 k-points) and 17 s (bands at 31 k-points) on 4 vCPUs (Intel Xeon).", "r²SCAN+SOC single point with band energies (9 atoms, 48 k-points, with a search for the band edges over many further k-points): 12 s on 16 vCPUs (Intel Xeon).", "Together these used 12 vCPU-minutes."]}}